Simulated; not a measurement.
{"formula": "LaFeO3", "space_group": "R-3c", "property": "dielectric response", "method": {"name": "r²SCAN+U (U = 2.5 eV on Fe) finite displacements for the vibrations and the Born charges, by forces and Berry phases, and HSE06 perturbation theory for the electronic permittivity, at 0 K, in its magnetic order", "program": "dft", "known_error": "In our tests of this method on magnetic insulators in which HSE06 gave a value, most of them with a U, the electronic permittivity was typically 5% from the measured one (12 crystals, whose mean errors reached 10%), and the static one typically 7% (15, many measured at room temperature, whose mean errors reached 21%)."}, "notes": ["Perturbation theory here doesn't take r²SCAN with spin, so the electronic permittivity is HSE06's, on the same structure.", "The indices and the reflectance, at normal incidence, hold well below the gap and above the vibrations, and the polarisability is by Clausius and Mossotti's relation. A single permittivity is a mean over directions, and the single index and the reflectance follow from the mean electronic permittivity. The principal indices are listed lowest first, and the birefringence is their spread.", "Tensors have x along a and y in the plane of a and b, and a Born tensor is that of the atom at its site's listed position, with a row for each direction of the field.", "The listed frequencies are harmonic, at Γ and transverse, with each degenerate set given once, and a negative one is imaginary. Stability away from Γ wasn't calculated.", "The remaining notes are on the crystal's structure and ground state.", "A real form can lie above another if it is made at high pressure or temperature. DFT can also misrank two forms, as r²SCAN puts rutile above anatase, and hcp Co above bcc.", "In our tests on oxides, the gap in r²SCAN with a U missed measured ones by 0.5 eV on average, and was about as often too wide as too narrow.", "r²SCAN+U can choose the wrong magnetic order, or give one to a crystal that really has none."], "caution": "Some of these results are doubtful; see the notes after them.", "values": {"static_permittivity": 44.0, "electronic_permittivity": 5.26, "ionic_permittivity": 38.7, "refractive_index": 2.29, "principal_refractive_indices": [2.249, 2.316, 2.316], "birefringence": 0.067, "reflectance_below_the_gap": 0.154, "electronic_polarisability_Å3_per_formula_unit": 8.52, "static_permittivity_tensor": [[31.5, 0, 0], [0, 31.5, 0], [0, 0, 68.9]], "electronic_permittivity_tensor": [[5.36, 0, 0], [0, 5.36, 0], [0, 0, 5.06]], "born_charges_e": [{"site": "La", "mean": 4.28, "tensor": [[4.49, 0, 0], [0, 4.49, 0], [0, 0, 3.86]]}, {"site": "Fe", "mean": 4.0, "tensor": [[4.09, 0.03, 0], [-0.03, 4.09, 0], [0, 0, 3.81]]}, {"site": "O", "mean": -2.76, "tensor": [[-2.68, 0, 0], [0, -3.04, -0.55], [0, -0.57, -2.56]]}], "infrared_active_frequencies_cm-1": [94, 148, 225, 261, 297, 315, 515, 560], "permittivity_that_each_adds": [18.3, 8.16, 0.19, 2.57, 7.69, 0.99, 0.41, 0.4], "other_optical_frequencies_cm-1": [-22, 104, 170, 306, 310, 369, 394, 425, 452, 684], "highest_polar_longitudinal_frequency_cm-1": 667}, "measured": ["Measured on LaFeO3 (Pnma): highest zone-centre phonon 641.9 cm⁻¹ (powder, 80 K, Raman)."], "structure": {"cell": {"a": 5.596, "c": 13.454}, "sites": [["La", "6a", 0, 0, 0.25], ["Fe", "6b", 0, 0, 0], ["O", "18e", 0.4301, 0, 0.25]], "relaxed_in": "r²SCAN+U (U = 2.5 eV on Fe)", "starting_structure": "a measured one from the Crystallography Open Database"}, "ground_state": {"method": "r²SCAN+U", "program": "dft", "energy_above_hull_meV_per_atom": 6, "magnetic_order": "antiferromagnetic"}, "notes_on_the_results": {"notes": ["Of the 38.7 that the ions add to the mean permittivity, 18.3 comes from the vibration at 94 cm⁻¹ (kinetic energy 51% O, 38% La and 11% Fe), 8.16 from that at 148 cm⁻¹ (54% O, 30% La and 16% Fe) and 7.69 from that at 297 cm⁻¹ (68% O and 31% Fe).", "The lowest optical vibration's kinetic energy is 80% O and 20% La, and the highest one's 100% O.", "The lowest frequency is too near zero to tell whether the crystal would distort, since for such a vibration a real one under 29 cm⁻¹ can't be told from an imaginary one.", "The structure's symmetry forbids piezoelectricity.", "For comparison, the crystal was relaxed again and calculated wholly in PBEsol, with a U of 3.5 eV on Fe. Its volume there is 1.6% smaller. That gives a mean electronic permittivity of 6.80 and no firm static one, with the lowest vibration at 45i cm⁻¹. That relaxation, and any run in PBEsol with phonons or Berry phases, count in this record's times, but not in its values.", "The remaining notes are on the crystal's structure and ground state.", "The crystal lies 6 meV per atom above another structure of this formula, a measured one (COD 1561805) in space group Pnma."]}, "run_times": {"this_property": ["r²SCAN+U finite-difference Γ-point phonons with their ground state (10 atoms, 5×5×5 k-mesh, spin-polarised): 2.5 min on 16 vCPUs (AMD EPYC).", "r²SCAN+U single point with Berry-phase polarisation (10 atoms, 6×6×6 k-mesh, spin-polarised): 42 s on 4 vCPUs (AMD EPYC).", "r²SCAN+U single point with Berry-phase polarisation, 5 runs (10 atoms, 6×6×6 k-mesh, spin-polarised): 38 to 52 s each on 16 vCPUs (AMD EPYC), summing to 3.8 min.", "HSE06 single point (10 atoms, 50 k-points, spin-polarised): 24 s on 16 vCPUs (AMD EPYC).", "HSE06 DFPT permittivity and Born charges with their ground state (10 atoms, 50 k-points, spin-polarised): 9.9 min on 16 vCPUs (AMD EPYC).", "PBEsol+U single point, 2 runs (10 atoms, spin-polarised): 9 s (4×4×4 k-mesh) and 14 s (7×7×7 k-mesh) on 4 vCPUs (AMD EPYC).", "PBEsol+U relaxation (10 atoms, 4×4×4 k-mesh, spin-polarised, 5 steps): 16 s on 4 vCPUs (AMD EPYC).", "PBEsol+U single point with band energies (10 atoms, 7×7×7 k-mesh, bands at 89 k-points, spin-polarised): 10 s on 16 vCPUs (AMD EPYC).", "PBEsol+U single point with band energies (10 atoms, 7×7×7 k-mesh, bands at 48 k-points, spin-polarised): 17 s on 4 vCPUs (AMD EPYC).", "PBEsol+U DFPT Γ-point phonons, permittivity and Born charges with their ground state (10 atoms, 5×5×5 k-mesh, 6×6×6 k-mesh for the field's response in a reduced basis, 10×10×10 k-mesh for the sum of the electric susceptibility, spin-polarised): 3.7 min on 16 vCPUs (AMD EPYC).", "Together these used 5.5 vCPU-hours."]}}